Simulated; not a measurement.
{"formula": "CaGe(BO3)2", "space_group": "R-3", "property": "point defect", "of": {"defect": "Er on Ca's site"}, "method": {"name": "r²SCAN supercell at one k-point, searched from several starting structures in PBEsol, corrected for its size, and set against HSE06's band edges, with the 4f electrons of Er held in the core, as many as Er³⁺ has", "program": "VASP 6.6.1, with our DFT code for the band edges and the permittivity, and pydefect 0.10.1 for the correction", "known_error": "This sort of defect wasn't checked systematically, but donors' levels deeper than 0.1 eV were 0.4 eV from measured ones on average, and anion vacancies' 0.6 eV; any level at which the 4f shell of Er gains or loses an electron is missing, and so is any charge that needs one; formation energies were 0.5 eV off for Schottky and Frenkel pairs, nearly all in halides, and a like calculation of neutral oxygen vacancies was 0.8 eV off."}, "notes": ["Charges from +1 to −1 were calculated, in a supercell of 110 atoms whose images lie 10.8 Å apart. There, at one mean-value k-point, away from Γ, VASP relaxed eleven defect structures with PBEsol, and then, with r²SCAN, the best at each charge that the defect held. A relaxation stops, often at its first step in the second functional, once it is predicted to gain under 4 meV more in the first or 8 meV in the second, and that gain is counted. One that runs out of steps may have up to 50 meV left. The size correction (after Kumagai and Oba) uses a static permittivity of 7.5 to 9.4 by axis.", "The 4f electrons of Er are held in the core, so any band edge, level or trapping that they would bring is left out.", "This Er has its usual valence at a charge of +1, so at −1 the last electrons may be trapped on the host's atoms beside it. Only the nearest neighbours are listed, so longer bonds may be left out. HSE06 often makes so wide a gap too narrow, by a few tenths of an eV or, in the widest, by over 2 eV, so levels may lie further from one edge or both than is given, and one just inside the true gap may be missed. The edges' error also passes into the formation energies of charged states, and of those with a shallow or localised carrier.", "The remaining notes are on the crystal's structure and ground state.", "The gap in r²SCAN is typically 20 to 30% too narrow, by our tests."], "structure": {"cell": {"a": 4.708, "c": 15.637}, "sites": [["Ca", "3a", 0, 0, 0], ["Ge", "3b", 0, 0, 0.5], ["B", "6c", 0, 0, 0.2335], ["O", "18f", 0.0207, 0.4013, 0.9042]], "relaxed_in": "r²SCAN", "starting_structure": "a calculated one, made by putting other elements into a structure from the Materials Project or the Crystallography Open Database and relaxing it with the learned potential PET-OMat"}, "values": {"host_band_gap_eV": 6.7, "stable_charges": [1, -1], "transition_levels": [{"charges": "+1/-1", "above_valence_band_eV": 5.17, "below_conduction_band_eV": 1.53}], "formation_energy_with_fermi_level_at_valence_band_top_eV": {"+1": -3.09, "0": 2.68, "-1": 7.25}, "formation_energy_with_fermi_level_in_mid_gap_eV": 0.26, "growth_for_these_energies": {"favours_the_defect": "most", "chemical_potentials_from_elements_at_0_K_eV": {"Er": -6.47, "Ca": -4.79}, "in_equilibrium_with": ["the phases into which the crystal would decompose, in its place", "elemental Ge", "solid GeO₂ from the Materials Project", "solid Ca₂B₆O₁₁ from the Materials Project", "solid Ca₁₀Ge₁₆B₆O₅₁ from the Materials Project", "solid ErBO₃ from the Materials Project"]}}, "ground_state": {"method": "r²SCAN", "program": "our DFT code", "energy_above_hull_meV_per_atom": 6, "magnetic_order": "none"}, "notes_on_the_results": {"notes": ["Aligned by the mean electrostatic potential, HSE06's valence-band top lies 0.87 eV below r²SCAN's, and its conduction-band bottom 0.34 eV above r²SCAN's, whose gap is 5.49 eV with the supercell's settings. Unless it is said below, a deep level stays put while those edges move, so its depth changes by that edge's shift.", "The level (+1/−1) takes more than one electron at once (negative U), and there the charge 0 lies 0.60 eV higher.", "At a charge of +1, it has 6 O at 2.29 Å, where Ca had 6 O at 2.37 Å. At a charge of −1, it has 7 O at 2.11 to 2.49 Å, where Ca had 6 O at 2.37 Å, and lies 0.3 Å off the site, and 2 O atoms have moved 0.7 to 1.0 Å off their sites.", "These energies put the crystal 6 meV per atom above its competing phases of other formulas, which is within the functional's error, so it is taken as level with them, which narrows the chemical potentials' range or fixes them.", "O₂ is taken as no richer than at 1000 K and 1 bar, and all else is at 0 K. With the Fermi level less than 3.09 eV above the valence-band top its energy is below zero, so it would form until it had pushed the Fermi level back."]}, "run_times": {"this_property": ["Our DFT code, r²SCAN single point (10 atoms, 100 k-points): 3 s on 4 vCPUs (Intel Xeon 6975P-C).", "Our DFT code, HSE06 single point with band energies (10 atoms, 4×4×4 k-mesh, bands at 1 k-point): 20 s on 16 vCPUs (Intel Xeon).", "Our DFT code, r²SCAN single point with band energies (10 atoms, 196 k-points, bands at 4 k-points): 4 s on 4 vCPUs (AMD EPYC).", "Our DFT code, r²SCAN DFPT Γ-point phonons, permittivity and Born charges with their ground state (10 atoms, 100 k-points, further k-points of its own for the field's response): 17 s on 4 vCPUs (Intel Xeon 6975P-C).", "pydefect, finite-size charge corrections, 10 runs: 2 to 3 s each on 4 vCPUs (AMD EPYC), summing to 26 s.", "Its runs, timed or not, include those on the perfect crystal, and any on an element, but not those behind its hull of competing phases."]}}